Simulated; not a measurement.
{"formula": "Sr2Rh3Ir2B4", "space_group": "Fmmm", "property": "plasma frequency and Fermi velocity", "method": {"name": "r²SCAN", "program": "The DFT code and BoltzTraP2 26.3.1", "known_error": "In our tests on 28 metals, its plasma frequencies missed the measured ones by 13% in the median and were mostly too high, most of all in the magnets Fe and FeSn, at 1.7 and 2.6 times the measured."}, "notes": ["BoltzTraP2 interpolated the bands from 636 irreducible k-points. The sums over the Fermi surface are at 300 K, without spin–orbit coupling. The plasma frequency is Drude's, unscreened. All electrons are taken to have one mean free path λ, which isn't calculated. Correlations that make electrons heavier are left out."], "values": {"plasma_frequency_eV": 3.29, "rms_fermi_velocity_1e5_m_per_s": 4.17, "resistivity_times_mean_free_path_1e-16_ohm_m2": 21.4, "lowest_plasma_frequency_eV": 3.01, "highest_plasma_frequency_eV": 3.58, "resistivity_times_mean_free_path_along_best_axis_1e-16_ohm_m2": 19.2, "resistivity_times_mean_free_path_along_worst_axis_1e-16_ohm_m2": 23.5}, "structure": {"cell": {"a": 5.532, "b": 10.112, "c": 11.29}, "sites": [["Sr", "8i", 0, 0, 0.3579], ["Rh", "4a", 0, 0, 0], ["Rh", "8e", 0.25, 0.25, 0], ["Ir", "8f", 0.25, 0.25, 0.25], ["B", "16m", 0, 0.1629, 0.1304]], "relaxed_in": "r²SCAN", "starting_structure": "a calculated one, made by putting other elements into a structure from the Materials Project or the Crystallography Open Database and relaxing it with the learned potential PET-OMat"}, "ground_state": {"method": "r²SCAN", "program": "dft", "energy_above_hull_meV_per_atom": 0, "magnetic_order": "none"}, "notes_on_the_results": {"notes": ["The plasma frequency is 3.58 eV along c, 3.26 along a and 3.01 along b, with a root mean square of 3.29. On their own k-mesh, these sums have 0.34 states per eV and atom at the Fermi level.", "The resistivity times λ is 19.2 × 10⁻¹⁶ Ω m² along c, 22.0 along a and 23.5 along b, with a harmonic mean of 21.4."]}, "run_times": {"this_property": ["r²SCAN single point with band energies, 5 runs (11 atoms, 7×7×7 k-mesh): from 8 s (bands at 99 k-points) to 18 s (bands at 636 k-points) on 16 vCPUs (AMD EPYC), summing to 72 s.", "BoltzTraP2, band interpolation and Boltzmann transport, 3 runs (11 atoms, 5 bands): from 6 s (636 irreducible k-points) to 8 s (240 irreducible k-points) on 4 vCPUs (Intel Xeon), summing to 21 s.", "Together these used 21 vCPU-minutes."]}}